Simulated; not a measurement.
{"formula": "NiRh14Al", "space_group": "P4/mmm", "property": "Bader charges", "method": {"name": "r²SCAN, with Bader's analysis of the density", "program": "our DFT code", "known_error": "In our tests on over 100 crystals, our DFT code's and VASP's mean charges of an element differed by 0.01 e in the median, and by about 0.3 e at most, in perchlorates, where our DFT code's match a calculation with all the electrons."}, "notes": ["Sites are numbered by element in the order of the structure's list, and are given only where an element's atoms differ by 0.05 e or more.", "A Bader charge is not an oxidation state: in a salt it's usually smaller, and in an alloy it also counts how the atoms share the space.", "Our own script averages the atoms' charges, and gives any maximum of the density on a bond between two like atoms of a non-metal or metalloid to those atoms.", "Electrons between the atoms, as in an electride, count as an atom's unless the density has a maximum there.", "The remaining notes are on the crystal's structure and ground state.", "r²SCAN can give a metal moments that are too large, or that the real one lacks, and can choose the wrong order."], "structure": {"cell": {"a": 5.352, "c": 7.576}, "sites": [["Ni", "1a", 0, 0, 0], ["Rh", "1b", 0, 0, 0.5], ["Rh", "1d", 0.5, 0.5, 0.5], ["Rh", "2e", 0, 0.5, 0.5], ["Rh", "2f", 0, 0.5, 0], ["Rh", "8r", 0.2491, 0.2491, 0.2493], ["Al", "1c", 0.5, 0.5, 0]], "relaxed_in": "r²SCAN", "starting_structure": "a calculated one from the Alexandria database"}, "values": {"mean_charges_e": {"Ni": 0.26, "Rh": -0.17, "Al": 2.05}, "charges_of_unlike_sites_e": {"Rh1": 0.04, "Rh2": 0.03, "Rh3": -0.02, "Rh4": -0.38, "Rh5": -0.2}, "mean_basin_volumes_Å3": {"Ni": 10.6, "Rh": 14.4, "Al": 5.3}}, "ground_state": {"method": "r²SCAN", "program": "our DFT code", "energy_above_hull_meV_per_atom": 36, "magnetic_order": "ferromagnetic"}, "run_times": {"this_property": ["Our DFT code, r²SCAN single point with Bader charges (16 atoms, 972 k-points, spin-polarised): 5.4 min on 16 vCPUs (Intel Xeon)."]}}